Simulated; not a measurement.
{"formula": "Li3YSc2Se6", "space_group": "C2/m", "property": "electric field gradients and quadrupole couplings", "method": {"name": "r²SCAN", "program": "dft", "known_error": "In our tests on 74 crystals, 83 quadrupole couplings of various elements lay typically 10% from the measured ones, and within 25% four times in five, though small ones can be far off."}, "notes": ["The gradients are for atoms at rest. Vzz is the tensor's principal value of largest size. A coupling is the size of eQVzz/h, for the isotope's tabulated quadrupole moment Q (Stone, IAEA, INDC(NDS)-0833, 2021). A site's number counts its element's sites in the structure's order.", "The remaining notes are on the crystal's structure and ground state.", "The gap in r²SCAN is typically 20 to 30% too narrow, by our tests."], "values": {"sites": {"Li1": {"Vzz_1e21_V_per_m2": -0.037, "asymmetry": 0.4, "isotope": "7Li", "quadrupole_coupling_size_MHz": 0.036, "highest_NQR_line_MHz": 0.018}, "Li2": {"Vzz_1e21_V_per_m2": 0.02, "asymmetry": 0.06, "isotope": "7Li", "quadrupole_coupling_size_MHz": 0.019, "highest_NQR_line_MHz": 0.01}, "Y": {"Vzz_1e21_V_per_m2": 0.8, "asymmetry": 0.35}, "Sc": {"Vzz_1e21_V_per_m2": -0.185, "asymmetry": 0.43, "Vzz_axis": "at 43° to its shortest bond (to Se)", "isotope": "45Sc", "quadrupole_coupling_size_MHz": 0.983, "highest_NQR_line_MHz": 0.207}, "Se1": {"Vzz_1e21_V_per_m2": -2.5, "asymmetry": 0.14}, "Se2": {"Vzz_1e21_V_per_m2": -2.46, "asymmetry": 0.32}}}, "structure": {"cell": {"a": 6.807, "b": 11.791, "c": 6.82, "beta": 109.44}, "sites": [["Li", "2a", 0, 0, 0], ["Li", "4g", 0, 0.3327, 0], ["Y", "2d", 0, 0.5, 0.5], ["Sc", "4h", 0, 0.1667, 0.5], ["Se", "4i", 0.236, 0, 0.7456], ["Se", "8j", 0.2457, 0.173, 0.2561]], "relaxed_in": "r²SCAN", "starting_structure": "a calculated one from the Alexandria database"}, "ground_state": {"method": "r²SCAN", "program": "dft", "energy_above_hull_meV_per_atom": 6, "magnetic_order": "none"}, "run_times": {"this_property": ["r²SCAN single point with electric field gradients (12 atoms, 180 k-points): 38 s on 4 vCPUs (Intel Xeon)."]}}